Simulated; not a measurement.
{"molecule": "V(CF3)Cl3", "what": "How trichloro(trifluoromethyl)vanadium ionises, takes up an electron and breaks into ions, in the gas", "formula": "CCl3F3V", "ligands": {"CF3": "trifluoromethyl"}, "about": "Each species is calculated as one molecule in vacuum, in its lowest form found. Molecules are chosen to fill series, and some have never been made.", "series": ["The ions of M(CF3)Cl3, in the gas", "The ions of VCl3X, in the gas", "Ions by the loss of CF3 from M(CF3)Cl3, in the gas", "Ions by the loss of X from VCl3X, in the gas", "Ions by the loss of Cl from M(CF3)Cl3, in the gas", "Ions by the loss of Cl from VCl3X, in the gas"], "method": {"program": "PySCF 2.15.1, with density fitting. Our own code converges most of its orbitals, by direct minimisation, moves the atoms, and does some of its sums in a faster order.", "structures": "Relaxed in ωB97X-D3(BJ) and def2-TZVP (def2-SVP on C and H past 12 atoms), with core potentials beyond Kr, and with diffuse s and p functions for an anion. Differences of its forces gave the harmonic vibrations. Hirshfeld's charges and spins rest on spherical, spin-restricted Hartree–Fock atoms in their ground configurations, with fractional fillings.", "search": "A neutral's shapes, conformers and spins were searched with the learned potential OrbMol-v2, and then with DFT. Each ion was relaxed in its likely spins, first in def2-SVP, from the neutral's structure, from forms that the potential proposed and, with up to 8 atoms, from stretched and bent ones. It's the lowest form that any start reached, even if its bonds changed. Other isomers weren't searched for, and may lie lower.", "energies": "Differences of single points on those structures, with all electrons and scalar relativity (X2C), in x2c-TZVPPall with diffuse s, p and d functions (on H, x2c-TZVPall with a diffuse s). Each electronic state is the lowest found in ωB97X-D3(BJ), and the other methods start from it. Open shells are unrestricted, and so is a singlet where that was found to lower it. The main method is ωB97M-V, whose VV10 term is added after convergence, and B2GP-PLYP is a double hybrid. Each species has the spin that is lowest in ωB97M-V, unless all three other functionals put another lower. PBE0, and r²SCAN more so, tend to spread a hole or an extra electron too widely, which makes such ions too stable. An anion counts only if it holds its electron, in ωB97M-V and at its own structure, since the energy of one that doesn't depends on the basis.", "shared_terms": "Every method's value includes the same spin–orbit shift, from two-component X2C with Boettger's screening, in a split-valence basis, with 30% exact and 70% non-collinear Slater exchange, whose spin part is scaled where a transition metal's spin would otherwise change. In tests that scaling itself lowered a state by up to 0.14 eV (2% of an ionisation energy), and which states had it isn't recorded. The shift can also miss much of a degenerate level's lowering, which matters most in small radicals of heavy metals. Adiabatic values and thresholds are for 0 K, with the same unscaled zero-point energies. Vertical ones have none. An affinity is positive where the anion lies below the neutral.", "neutrals_whose_search_was_refined_in_PBE0-D3(BJ)_in_dft": ["V(CF3)Cl3", "VCl3", "CF3"]}, "checks_against_measurements": ["On 24 measured vertical ionisation energies of transition metals' compounds (d⁰ and d¹⁰ halides and oxides, metallocenes and two carbonyls), ωB97M-V is off by a mean of 0.22 eV (2.3%), which passes the limit of 5% that was set beforehand, as do its trends. It had no case like this one, so this counts as unchecked.", "On 23 measured adiabatic ionisation energies of transition metals' compounds (small oxides, carbonyls, Cp compounds and three monofluorides), ωB97M-V is off by a mean of 0.22 eV (2.9%), which passes the limit of 5% that was set beforehand, as do its trends. It had no case like this one, so this counts as unchecked.", "On 36 measured adiabatic electron affinities of transition metals' compounds (mostly oxides and carbonyls, with only two halides), ωB97M-V is off by a mean of 0.20 eV (9.8%), which passes the limit of 12% that was set beforehand, as do its trends. It had no case like this one, so this counts as unchecked.", "On 14 measured vertical detachment energies (two thirds of them of metal halides' closed-shell anions), ωB97M-V is off by a mean of 0.13 eV (2.7%), but that is too few to judge. It gave no value for 1 more. Its mean signed error is -2.0%, and its largest is 0.22 eV. Its differences between related molecules are 17% off, and 5 of the 5 that are clearly not zero have the right sign. The other methods' mean errors are PBE0-D3(BJ) 11.1% on 14, r²SCAN-D4 15.0% on 14, B2GP-PLYP-D3(BJ) 5.4% on 14, CCSD(T) 1.2% on 14.", "On 16 measured thresholds of dissociative ionisation (of halomethanes, three hydrides and three carbonyls), ωB97M-V is off by a mean of 0.25 eV (2.1%), which passes the limit of 3% that was set beforehand, as do its trends. It had no case like this one, so this counts as unchecked.", "Vertical affinities and the other thresholds have no check of their own."], "check_of_the_search": "120 of these molecules, of up to 25 atoms, were drawn at random and calculated again from other starts, with twice the search. Of 63 main-group ones, 59 kept their ionisation energies and adiabatic affinity within 0.05 eV (about 0.5% of an ionisation energy), and in 1 a value changed by over 0.2 eV or only one search found the ion. Of 57 with a transition metal, 54 kept their ionisation energies and adiabatic affinity within 0.05 eV (about 0.5% of an ionisation energy), and in none a value changed by over 0.2 eV or only one search found the ion.", "check_in_a_second_code": "Psi4 1.11 repeated ωB97M-V's single points for 56 small molecules drawn at random, from its own first guess and with no search for the electronic state. Of 99 adiabatic ionisation energies and affinities, 88 agree within 0.02 eV (about 0.2% of an ionisation energy, or 1% of an affinity), and 9 differ by over 0.1 eV. In 8 of those Psi4's total energies are the higher, as they would be if it stopped in a higher state. The median difference is 0.3 meV. ", "doubts": ["Some of these results are doubtful; see the notes after them."], "ionisation": {"vertical_ionisation_energy": {"eV": {"ωB97M-V": 9.87, "PBE0-D3(BJ)": 9.66, "r²SCAN-D4": 9.11, "B2GP-PLYP-D3(BJ)": 8.87}, "agreement": "They agree on its sign, and span 1.00 eV (10% of ωB97M-V's).", "of_which_eV": {"spin–orbit": 0.0}}, "adiabatic_ionisation_energy": {"eV": {"ωB97M-V": 9.56, "PBE0-D3(BJ)": 9.37, "r²SCAN-D4": 8.96, "B2GP-PLYP-D3(BJ)": 8.74}, "agreement": "They agree on its sign, and span 0.82 eV (9% of ωB97M-V's).", "of_which_eV": {"zero-point": 0.03, "spin–orbit": 0.0}}, "the_ion's_relaxation_from_the_neutral's_structure_in_ωB97M-V_eV": -0.34, "the_orbital_that_is_emptied_in_ωB97M-V": {"percent_on": {"V 3d": 75, "Cl 3p": 22}, "rms_radius_Å": 1.3, "without_that_electron_it_is_a": "singlet"}}, "attachment": {"vertical_electron_affinity": {"eV": {"ωB97M-V": 3.71, "PBE0-D3(BJ)": 3.51, "r²SCAN-D4": 3.12, "B2GP-PLYP-D3(BJ)": 3.33}, "agreement": "They agree on its sign, and span 0.59 eV (16% of ωB97M-V's).", "of_which_eV": {"spin–orbit": 0.0}}, "adiabatic_electron_affinity": {"eV": {"ωB97M-V": 4.3, "PBE0-D3(BJ)": 4.03, "r²SCAN-D4": 3.67, "B2GP-PLYP-D3(BJ)": 3.88}, "agreement": "They agree on its sign, and span 0.63 eV (15% of ωB97M-V's).", "of_which_eV": {"zero-point": 0.03, "spin–orbit": 0.0}}, "anion's_vertical_detachment_energy": {"eV": {"ωB97M-V": 4.79, "PBE0-D3(BJ)": 4.51, "r²SCAN-D4": 4.04, "B2GP-PLYP-D3(BJ)": 4.36}, "agreement": "They agree on its sign, and span 0.75 eV (16% of ωB97M-V's).", "of_which_eV": {"spin–orbit": 0.0}}, "the_ion's_relaxation_from_the_neutral's_structure_in_ωB97M-V_eV": -0.56, "the_extra_electron's_orbital_in_the_relaxed_anion_in_ωB97M-V": {"percent_on": {"V 3d": 78, "Cl 3p": 18}, "rms_radius_Å": 1.3, "without_that_electron_it_is_a": "doublet"}}, "breaking": {"a_threshold_is": "The least energy that an electron has to bring, for two parts at rest in their lowest forms. An ion can appear later than that, since no barrier or rate of breaking is calculated, and attachment happens only at the molecule's resonances, which aren't calculated either. A negative threshold means that the step gives out energy. To break a bond into neutrals or an ion pair, an electron usually has to excite the molecule first, which can take several eV more than the energy given. Only the breaks that are listed were calculated, and another, such as one within a ligand or the loss of H2 or HX, may need less.", "breaks": [{"parts": [{"species": "VCl3", "name": "vanadium trichloride", "spins": {"VCl3": "triplet"}, "notes": ["Its ions weren't calculated here."]}, {"species": "CF3", "name": "trifluoromethyl radical", "spins": {"CF3": "doublet", "CF3⁺": "singlet", "CF3⁻": "singlet"}, "in_ωB97M-V_eV": {"adiabatic ionisation energy": 8.91, "adiabatic electron affinity": 1.84}}], "thresholds": [{"bond dissociation energy at 0 K": "V(CF3)Cl3 → VCl3 + CF3", "eV": {"ωB97M-V": 1.5, "PBE0-D3(BJ)": 1.46, "r²SCAN-D4": 1.81, "B2GP-PLYP-D3(BJ)": 1.75}, "agreement": "They agree on its sign, and span 0.35 eV (23% of ωB97M-V's).", "of_which_eV": {"zero-point": -0.05, "spin–orbit": 0.0}}, {"dissociative ionisation": "e⁻ + V(CF3)Cl3 → VCl3 + CF3⁺ + 2 e⁻", "eV": {"ωB97M-V": 10.42, "PBE0-D3(BJ)": 10.55, "r²SCAN-D4": 10.93, "B2GP-PLYP-D3(BJ)": 10.82}, "agreement": "They agree on its sign, and span 0.51 eV (5% of ωB97M-V's).", "of_which_eV": {"zero-point": 0.02, "spin–orbit": 0.0}, "dissociation_energy_of_V(CF3)Cl3⁺_into_these_in_ωB97M-V_eV": 0.86}, {"dissociative attachment": "e⁻ + V(CF3)Cl3 → VCl3 + CF3⁻", "eV": {"ωB97M-V": -0.33, "PBE0-D3(BJ)": -0.03, "r²SCAN-D4": 0.31, "B2GP-PLYP-D3(BJ)": 0.1}, "agreement": "They disagree on its sign, and span 0.64 eV (194% of ωB97M-V's).", "of_which_eV": {"zero-point": -0.13, "spin–orbit": 0.0}, "dissociation_energy_of_V(CF3)Cl3⁻_into_these_in_ωB97M-V_eV": 3.97}]}, {"parts": [{"species": "V(CF3)Cl2", "name": "dichloro(trifluoromethyl)vanadium", "spins": {"V(CF3)Cl2": "triplet", "V(CF3)Cl2⁺": "doublet", "V(CF3)Cl2⁻": "quartet"}, "in_ωB97M-V_eV": {"adiabatic ionisation energy, to V(CF3)Cl2⁺ (rearranged)": 8.11, "adiabatic electron affinity": 3.25}, "notes": ["V(CF3)Cl2⁺ has 1 stretched or broken F–C bond (2.90 Å) and 1 new V–F contact at a bonding distance (1.67 Å).", "In the search's def2-SVP, the lowest form with the neutral's bonds is a quartet 1.7 eV higher, which may not be a minimum."]}, {"species": "Cl", "name": "chlorine atom", "spins": {"Cl": "doublet", "Cl⁺": "triplet", "Cl⁻": "singlet"}, "in_ωB97M-V_eV": {"adiabatic ionisation energy": 12.99, "adiabatic electron affinity": 3.59}}], "thresholds": [{"bond dissociation energy at 0 K": "V(CF3)Cl3 → V(CF3)Cl2 + Cl", "eV": {"ωB97M-V": 3.14, "PBE0-D3(BJ)": 3.27, "r²SCAN-D4": 3.69, "B2GP-PLYP-D3(BJ)": 3.56}, "agreement": "They agree on its sign, and span 0.55 eV (18% of ωB97M-V's).", "of_which_eV": {"zero-point": -0.06, "spin–orbit": -0.04}}, {"dissociative ionisation": "e⁻ + V(CF3)Cl3 → V(CF3)Cl2⁺ (rearranged) + Cl + 2 e⁻", "eV": {"ωB97M-V": 11.25, "PBE0-D3(BJ)": 11.32, "r²SCAN-D4": 11.21, "B2GP-PLYP-D3(BJ)": 11.23}, "agreement": "They agree on its sign, and span 0.11 eV (1% of ωB97M-V's).", "of_which_eV": {"zero-point": -0.05, "spin–orbit": -0.04}, "dissociation_energy_of_V(CF3)Cl3⁺_into_these_in_ωB97M-V_eV": 1.69}, {"dissociative ionisation": "e⁻ + V(CF3)Cl3 → V(CF3)Cl2 + Cl⁺ + 2 e⁻", "eV": {"ωB97M-V": 16.13, "PBE0-D3(BJ)": 16.24, "r²SCAN-D4": 16.72, "B2GP-PLYP-D3(BJ)": 16.45}, "agreement": "They agree on its sign, and span 0.59 eV (4% of ωB97M-V's).", "of_which_eV": {"zero-point": -0.06, "spin–orbit": -0.01}, "dissociation_energy_of_V(CF3)Cl3⁺_into_these_in_ωB97M-V_eV": 6.57}, {"dissociative attachment": "e⁻ + V(CF3)Cl3 → V(CF3)Cl2⁻ + Cl", "eV": {"ωB97M-V": -0.11, "PBE0-D3(BJ)": 0.23, "r²SCAN-D4": 0.85, "B2GP-PLYP-D3(BJ)": 0.38}, "agreement": "They disagree on its sign, and span 0.96 eV (873% of ωB97M-V's).", "of_which_eV": {"zero-point": -0.1, "spin–orbit": -0.04}, "dissociation_energy_of_V(CF3)Cl3⁻_into_these_in_ωB97M-V_eV": 4.19}, {"dissociative attachment": "e⁻ + V(CF3)Cl3 → V(CF3)Cl2 + Cl⁻", "eV": {"ωB97M-V": -0.45, "PBE0-D3(BJ)": -0.25, "r²SCAN-D4": 0.12, "B2GP-PLYP-D3(BJ)": 0.05}, "agreement": "They disagree on its sign, and span 0.57 eV (127% of ωB97M-V's).", "of_which_eV": {"zero-point": -0.06, "spin–orbit": 0.0}, "dissociation_energy_of_V(CF3)Cl3⁻_into_these_in_ωB97M-V_eV": 3.85}, {"ion pair": "e⁻ + V(CF3)Cl3 → V(CF3)Cl2⁺ (rearranged) + Cl⁻ + e⁻", "eV": {"ωB97M-V": 7.66, "PBE0-D3(BJ)": 7.8, "r²SCAN-D4": 7.64, "B2GP-PLYP-D3(BJ)": 7.73}, "agreement": "They agree on its sign, and span 0.16 eV (2% of ωB97M-V's).", "of_which_eV": {"zero-point": -0.05, "spin–orbit": 0.0}}]}], "notes": ["Some or all of the channels that give an ion of VCl3 are missing here, and they may need much less than those given."]}, "structures": [{"species": "V(CF3)Cl3", "spin": "doublet", "⟨S²⟩_in_ωB97M-V": 0.76, "in_ωB97X-D3(BJ)": {"parts": [{"part": "V", "count": 1, "Hirshfeld_charge_e": 0.34, "Hirshfeld_spin": 0.97}, {"part": "CF3", "count": 1, "distances_Å": {"V–C": 2.054}, "Hirshfeld_charge_e": -0.1, "Hirshfeld_spin": -0.03}, {"part": "Cl", "count": 2, "distances_Å": {"V–Cl": 2.123}, "Hirshfeld_charge_e": -0.09, "Hirshfeld_spin": 0.04}, {"part": "Cl", "count": 1, "distances_Å": {"V–Cl": 2.105}, "Hirshfeld_charge_e": -0.05, "Hirshfeld_spin": -0.02}], "angles_degrees": {"C–V–Cl": [99, 103], "Cl–V–Cl": [111, 118]}, "zero_point_energy_eV": 0.487, "harmonic_wavenumbers_cm⁻¹": "57 65 88 93 104 124 151 167 312 420 491 512 514 553 740 1140 1158 1159", "atoms_Å": "V 0.000 0.000 0.000; F 1.030 0.661 2.574; C 0.766 -0.440 1.855; F 1.888 -1.172 1.787; F -0.163 -1.157 2.512; Cl -1.815 1.005 0.451; Cl 1.610 1.127 -0.754; Cl -0.370 -1.917 -0.834"}}, {"species": "V(CF3)Cl3⁺", "spin": "singlet", "spins_relaxed": ["singlet", "triplet"], "starts_relaxed": {"by the learned potential": 40, "by DFT": 16}, "in_ωB97X-D3(BJ)": {"parts": [{"part": "V", "count": 1, "Hirshfeld_charge_e": 0.43}, {"part": "CF3", "count": 1, "distances_Å": {"V–C": 2.086}, "Hirshfeld_charge_e": 0.17}, {"part": "Cl", "count": 3, "distances_Å": {"V–Cl": 2.042}, "Hirshfeld_charge_e": 0.13}], "angles_degrees": {"C–V–Cl": [102], "Cl–V–Cl": [115, 116]}, "zero_point_energy_eV": 0.518, "harmonic_wavenumbers_cm⁻¹": "67 93 95 106 137 138 161 166 289 475 521 521 619 619 760 1052 1270 1271", "atoms_Å": "V 0.000 0.000 0.000; F 0.901 0.733 2.521; C 0.671 -0.420 1.929; F 1.771 -1.135 1.819; F -0.283 -1.093 2.537; Cl -1.688 1.093 0.355; Cl 1.570 1.034 -0.797; Cl -0.307 -1.863 -0.776"}}, {"species": "V(CF3)Cl3⁻", "spin": "triplet", "⟨S²⟩_in_ωB97M-V": 2.01, "spins_relaxed": ["singlet", "triplet"], "starts_relaxed": {"by the learned potential": 24, "by DFT": 15}, "in_ωB97X-D3(BJ)": {"parts": [{"part": "V", "count": 1, "Hirshfeld_charge_e": 0.23, "Hirshfeld_spin": 1.84}, {"part": "CF3", "count": 1, "distances_Å": {"V–C": 2.099}, "Hirshfeld_charge_e": -0.35, "Hirshfeld_spin": 0.01}, {"part": "Cl", "count": 3, "distances_Å": {"V–Cl": 2.233}, "Hirshfeld_charge_e": -0.29, "Hirshfeld_spin": 0.05}], "angles_degrees": {"C–V–Cl": [105], "Cl–V–Cl": [113]}, "zero_point_energy_eV": 0.452, "harmonic_wavenumbers_cm⁻¹": "49 68 69 101 104 104 174 176 284 363 431 432 503 504 706 1028 1029 1173", "atoms_Å": "V 0.000 0.000 0.000; F 1.045 0.625 2.666; C 0.746 -0.474 1.904; F 1.902 -1.209 1.877; F -0.120 -1.211 2.670; Cl -1.875 1.155 0.365; Cl 1.606 1.204 -0.978; Cl -0.358 -1.970 -0.987"}}], "notes_on_the_results": {"doubts": ["ωB97M-V lies 0.34 eV outside the other functionals' range for e⁻ + V(CF3)Cl3 → V(CF3)Cl2⁻ + Cl, so the main value is unsure. In smaller compounds of transition metals where it did so, CCSD(T) usually lay towards the others."]}, "run_times": ["ωB97X-D3(BJ) relaxations of a neutral species, with its vibrations, and its single points in four functionals and with spin–orbit coupling, and its ions at that structure, its Hartree–Fock orbitals and its dipole in small fields, in PySCF, 2 runs (7 to 8 atoms): 1,866 to 2,830 s each on 8 vCPUs (AMD EPYC).", "search over the ions' shapes, conformers and spins, with the learned potential OrbMol-v2, 3 runs (4 to 8 atoms): 17 to 32 s each on 4 vCPUs (AMD EPYC).", "ωB97X-D3(BJ) relaxations of a cation, with its vibrations, and its single points in four functionals and with spin–orbit coupling, in PySCF, 2 runs (7 to 8 atoms): 1,965 to 2,224 s each on 8 vCPUs (AMD EPYC).", "ωB97X-D3(BJ) relaxations of an anion, with its vibrations, and its single points in four functionals and with spin–orbit coupling, in PySCF, 2 runs (7 to 8 atoms): 2,159 to 2,406 s each on 8 vCPUs (AMD EPYC, Intel Xeon).", "ωB97X-D3(BJ) relaxations of a neutral species, with its vibrations, and its single points in four functionals and with spin–orbit coupling, in PySCF (4 atoms): 409 s on 4 vCPUs (Intel Xeon).", "ωB97X-D3(BJ) relaxations of a neutral species, with its vibrations, and its single points in four functionals and with spin–orbit coupling, and its ions at that structure, its Hartree–Fock orbitals and its dipole in small fields, in PySCF, 2 runs (1 to 4 atoms): 20 to 141 s each on 4 vCPUs (AMD EPYC).", "ωB97X-D3(BJ) relaxations of a cation, with its vibrations, and its single points in four functionals and with spin–orbit coupling, in PySCF, 2 runs (1 to 4 atoms): 14 to 104 s each on 4 vCPUs (AMD EPYC).", "ωB97X-D3(BJ) relaxations of an anion, with its vibrations, and its single points in four functionals and with spin–orbit coupling, in PySCF, 2 runs (1 to 4 atoms): 13 to 121 s each on 4 vCPUs (AMD EPYC).", "search over shapes, conformers and spins, with the learned potential OrbMol-v2 (7 atoms): 32 s on 4 vCPUs (AMD EPYC)."]}